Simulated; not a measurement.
{"formula": "NbRh3Zn2", "space_group": "P4/mmm", "property": "plasma frequency and Fermi velocity", "method": {"name": "r²SCAN", "program": "The DFT code and BoltzTraP2 26.3.1", "known_error": "In our tests on 28 metals, its plasma frequencies missed the measured ones by 13% in the median and were mostly too high, most of all in the magnets Fe and FeSn, at 1.7 and 2.6 times the measured."}, "notes": ["BoltzTraP2 interpolated the bands from 1416 irreducible k-points. The sums over the Fermi surface are at 300 K, without spin–orbit coupling. The plasma frequency is Drude's, unscreened. All electrons are taken to have one mean free path λ, which isn't calculated. Correlations that make electrons heavier are left out."], "values": {"plasma_frequency_eV": 3.06, "rms_fermi_velocity_1e5_m_per_s": 3.4, "resistivity_times_mean_free_path_1e-16_ohm_m2": 21.0, "lowest_plasma_frequency_eV": 3.02, "highest_plasma_frequency_eV": 3.08, "resistivity_times_mean_free_path_along_best_axis_1e-16_ohm_m2": 18.6, "resistivity_times_mean_free_path_along_worst_axis_1e-16_ohm_m2": 28.7}, "structure": {"cell": {"a": 3.136, "c": 8.741}, "sites": [["Nb", "1a", 0, 0, 0], ["Rh", "1d", 0.5, 0.5, 0.5], ["Rh", "2h", 0.5, 0.5, 0.1692], ["Zn", "2g", 0, 0, 0.3441]], "relaxed_in": "r²SCAN", "starting_structure": "a calculated one from the Alexandria database"}, "ground_state": {"method": "r²SCAN", "program": "dft", "energy_above_hull_meV_per_atom": 89, "magnetic_order": "none"}, "notes_on_the_results": {"notes": ["The plasma frequency is 3.08 eV in the ab plane and 3.02 along c, with a root mean square of 3.06. On their own k-mesh, these sums have 0.44 states per eV and atom at the Fermi level.", "The resistivity times λ is 18.6 × 10⁻¹⁶ Ω m² in the ab plane and 28.7 along c, with a harmonic mean of 21.0."]}, "run_times": {"this_property": ["r²SCAN single point with band energies, 5 runs (6 atoms, 486 k-points): from 24 s (bands at 98 k-points) to 53 s (bands at 320 k-points) on 4 vCPUs (Intel Xeon), summing to 3.1 min.", "r²SCAN single point with band energies, 2 runs (6 atoms, 486 k-points): 10 s (bands at 544 k-points) and 12 s (bands at 1,416 k-points) on 16 vCPUs (Intel Xeon).", "BoltzTraP2, band interpolation and Boltzmann transport, 4 runs (6 atoms): from 3 s (7 bands, 98 irreducible k-points) to 12 s (8 bands, 1,416 irreducible k-points) on 4 vCPUs (AMD EPYC), summing to 24 s.", "Together these used 20 vCPU-minutes."]}}